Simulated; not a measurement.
{"formula": "W2CrAl", "space_group": "Immm", "property": "magnetocrystalline anisotropy and orbital moments", "method": {"name": "r²SCAN with spin–orbit coupling, in the projected form, by second variation, summed by tetrahedra", "program": "dft", "known_error": "On 20 ferromagnetic metals in our tests, given their measured structures and orders, it had the measured easy direction for 16 and the anisotropy constant within a factor of two for 10, but another order can reverse its sign. r²SCAN has no unique form for spins that can tilt. On 60 random magnets with small cells, in the DFT code but with smearing, older PAW data and coarser k-meshes, the spin–orbit part in its multicollinear form, which we trust less, differed from the projected form's by a median of 21%, and had the other sign for 6. In the projected form, second variation came within 10% of self-consistent runs for 56 of the 58 of those that had both."}, "notes": ["With so heavy an element, second variation can be a third off a self-consistent result.", "The anisotropy is for 0 K, and includes the dipolar energy. We haven't tested the orbital moments against measurements.", "The remaining notes are on the crystal's structure and ground state.", "r²SCAN puts the magnetic metals Cr, Fe and Co too low in energy beside many of their compounds, so one that has been made can seem unstable, most of all where that element is among its competing phases.", "r²SCAN can give a metal moments that are too large, or that the real one lacks, and can choose the wrong order."], "structure": {"cell": {"a": 3.144, "b": 4.322, "c": 8.655}, "sites": [["W", "4i", 0, 0, 0.2412], ["Cr", "2b", 0, 0.5, 0.5], ["Al", "2d", 0.5, 0, 0.5]], "relaxed_in": "r²SCAN", "starting_structure": "a calculated one from the Alexandria database"}, "values": {"anisotropy_constant_MJ_per_m3": 0.63, "anisotropy_energy_meV_per_magnetic_atom": 0.23, "easy_axis": "a", "hard_axis": "b", "direction_is_clear_of_the_k_point_error": true, "orbital_moments_μB": {"spins along a": {"W": 0.0, "Cr": 0.024, "Al": -0.004}, "spins along c": {"W": -0.004, "Cr": 0.003, "Al": 0.0}}}, "ground_state": {"method": "r²SCAN", "program": "dft", "energy_above_hull_meV_per_atom": 104, "magnetic_order": "antiferromagnetic"}, "notes_on_the_results": {"notes": ["In the calculated order, spins are parallel out to 4.32 Å, and opposed in all of the Cr–Cr pairs at 5.09 Å and in none at 5.34 Å. The real crystal's pattern can be another.", "Spin–orbit coupling is added to the collinear state by second variation. In r²SCAN the spin moments within atomic spheres are W ±0.36, Cr ±1.87 μB. The magnetic atoms are taken to be those of Cr.", "The easiest direction is a. Spins along c cost 0.23 meV per magnetic atom more, and along b, the hardest, 4.99. The barrier between the first two is K = 0.63 MJ/m³, to within about 0.10 from the k-points and how they are summed.", "In meV per magnetic atom, the energy along c less that along a is made of +0.274 from spin–orbit coupling in second variation with smearing, −0.075 from removing the smearing and +0.033 from the dipolar fields between the atoms (without a sample's shape). Half the change in each element's spin–orbit energy is W −0.179, Cr +0.058, Al −0.007. That splits what two elements cause together equally between them, and would add up to the first part if second order were exact. Here the shares add up to −0.128, which is far from it, so they are at best a rough guide to which element causes the anisotropy.", "Orbital moments are means over a site's atoms, projected on orthogonalised (Löwdin) atomic orbitals, in second variation, and positive where parallel to the atom's spin.", "The dipolar part is summed over the spin density of the run without spin–orbit coupling. It leaves out each atom's field on itself, taking an atom to be all the points that lie nearest to it.", "In its projected form, r²SCAN sees the spin density only along the direction that is being tested, so a tilt of the spins away from that direction has no exchange field.", "The finest k-mesh has 13,230 points. The directions' energies are summed on it by tetrahedra, which have no smearing but converge more slowly with the k-mesh. The density, the spin and orbital moments and the elements' shares have a Gaussian smearing of 0.1 eV. The PAW data and the cutoff, of 528 eV, are the defaults of the DFT code."]}, "run_times": {"this_property": ["r²SCAN single point (8 atoms, 490 k-points, spin-polarised): 17 s on 4 vCPUs (Intel Xeon).", "NumPy and SciPy, dipolar sum over the spin density: 3 s on 4 vCPUs (Intel Xeon).", "r²SCAN single point with force-theorem magnetic anisotropy, continued from the converged state, 2 runs (8 atoms, 490 k-points, spin-polarised): 3.8 min (3,920-point k-mesh for the non-self-consistent bands) and 11 min (13,230-point k-mesh for the non-self-consistent bands) on 4 vCPUs (Intel Xeon).", "Together these used 59 vCPU-minutes."]}}